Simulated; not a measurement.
{"formula": "InGaSe2", "space_group": "I4/mcm", "property": "plasma frequency and Fermi velocity", "method": {"name": "r²SCAN+rVV10", "program": "The DFT code and BoltzTraP2 26.3.1", "known_error": "In our tests on 28 metals, its plasma frequencies missed the measured ones by 13% in the median and were mostly too high, most of all in the magnets Fe and FeSn, at 1.7 and 2.6 times the measured."}, "notes": ["BoltzTraP2 interpolated the bands from 265 irreducible k-points. The sums over the Fermi surface are at 300 K, without spin–orbit coupling. The plasma frequency is Drude's, unscreened. All electrons are taken to have one mean free path λ, which isn't calculated. Correlations that make electrons heavier are left out."], "caution": "The crystal's structure or ground state is in some doubt; see the notes after the results.", "values": {"plasma_frequency_eV": 1.69, "rms_fermi_velocity_1e5_m_per_s": 6.22, "resistivity_times_mean_free_path_1e-16_ohm_m2": 120, "lowest_plasma_frequency_eV": 1.35, "highest_plasma_frequency_eV": 2.21, "resistivity_times_mean_free_path_along_best_axis_1e-16_ohm_m2": 89.2, "resistivity_times_mean_free_path_along_worst_axis_1e-16_ohm_m2": 144}, "structure": {"cell": {"a": 8.15, "c": 6.045}, "sites": [["In", "4c", 0, 0, 0], ["Ga", "4b", 0, 0.5, 0.25], ["Se", "8h", 0.163, 0.663, 0]], "relaxed_in": "r²SCAN+rVV10", "starting_structure": "a calculated one from the Materials Project"}, "ground_state": {"method": "r²SCAN+rVV10", "program": "dft", "energy_above_hull_meV_per_atom": 38, "magnetic_order": "none"}, "notes_on_the_results": {"notes": ["The plasma frequency is 1.35 eV in the ab plane and 2.21 along c, with a root mean square of 1.69. On their own k-mesh, these sums have 0.070 states per eV and atom at the Fermi level.", "The resistivity times λ is 144 × 10⁻¹⁶ Ω m² in the ab plane and 89.2 along c, with a harmonic mean of 120.", "The remaining notes are on the crystal's structure and ground state.", "The crystal's relaxation began in space group I4cm with 8 atoms in the primitive cell, and ended within 0.03 Å of the higher symmetry of space group I4/mcm.", "Learned potentials relaxed some other structures of this formula and put them higher, and DFT didn't calculate them, so one may still be lower."]}, "run_times": {"this_property": ["r²SCAN+rVV10 single point with band energies (8 atoms, 256 k-points, bands at 46 k-points): 17 s on 4 vCPUs (AMD EPYC).", "r²SCAN+rVV10 single point with band energies, 4 runs (8 atoms, 256 k-points): from 8 s (bands at 126 k-points) to 21 s (bands at 320 k-points) on 16 vCPUs (AMD EPYC), summing to 58 s.", "BoltzTraP2, band interpolation and Boltzmann transport, 3 runs (8 atoms, 2 bands): from 3 s (46 irreducible k-points) to 5 s (265 irreducible k-points) on 4 vCPUs (AMD EPYC), summing to 11 s.", "Together these used 17 vCPU-minutes."]}}